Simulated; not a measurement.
{"material": "amorphous SiO₂/largely crystalline HfO₂ with an oxide layer of 75% Sm and 25% Ga", "family": "dipole layers between amorphous silica and largely crystalline hafnia", "design": {"dopant": "Sm", "codopant": "Ga", "share": 25}, "added_cations_1e14_per_cm2": {"Ga": 1.81, "Sm": 5.44}, "method": "Learned potentials made this structure. NEP89 quenched the two films, and PET-MAD relaxed them, and then, with every mass set to 25 u, melted the middle of the stack at 5000 K, held it at 3200 K for 4.5 ps, cooled it to 1400 K in 9 ps and then to 100 K, and relaxed it. r²SCAN in our DFT code at 500 eV (PAW, Γ point, dipole correction) then relaxed it for up to 12 steps, towards 0.12 eV/Å. Atoms tagged 0 stayed where the potentials put them, and those tagged 2 moved as one body. The undoped stacks' and crystalline oxides' values were calculated beforehand in our DFT code, with the same PAW files. A threshold shift is the vacuum step of a blank, which is the same stack with a layer of HfO₂, less this stack's. The learned potential is poor for open 4f shells, so it melted Y in place of Sm, and only the DFT relaxation tells the two apart. There Sm is trivalent, with its 4f electrons held in the core, so their levels are left out of the gap.", "check_against_measurements": "This method missed its check: for six elements, differences between mean shifts were 0.32 V off, where 0.25 was allowed and predicting no change gives 0.44. That supports a large change's direction, and not its size. The other quantities are unchecked. No measured shift was compared for Ga. No measured shift was compared for Sm.", "limits": "There is no silicon channel, gate metal or fixed charge, and the layer was put at the interface by hand. The potentials have no explicit long-range electrostatics. PET-MAD's energies favour large dipoles more than r²SCAN's do, so it probably exaggerates differences between layers. The slab's free faces can set its gap. The melt's height is fixed by an assumed volume for each oxide, which the added thickness mostly repeats.", "note": "This is one small glass. Its step scatters from glass to glass by 0.6 to 1.2 V, depending on the layer, so only the mean of many is a prediction. A state's shares are as our DFT code divides it among the atoms, and another division would give other shares.", "caution": "Some of these results are doubtful; see the notes after them.", "zero_of_the_shifts": "The blank only adds HfO₂ to HfO₂, which should shift nothing, yet its vacuum step lies 0.26 ± 0.05 V from that of the stack with no layer, for an unknown cause. So the zero of these shifts is unsure by about that much, and those from the blank were mostly more negative than the measured ones.", "threshold_shift_of_all_cells_V": {"mean": -0.354, "standard_error": 0.072, "cells": 126, "mean_from_the_stack_with_no_layer": -0.102}, "r2SCAN": {"vacuum_step_hafnia_less_silica_eV": 0.123, "slab_gap_eV": 3.204, "highest_filled_state_shares": {"O": 0.94, "Si": 0.0, "Hf": 0.05, "Sm": 0.0, "Ga": 0.0}, "lowest_empty_state_shares": {"O": 0.58, "Si": 0.06, "Hf": 0.04, "Sm": 0.06, "Ga": 0.26}, "threshold_shift_V": -1.551, "largest_force_left_eV_per_angstrom": 0.698, "dopants": {"Ga": {"effective_coordination_number": 3.89, "oxygen_bond_angstrom": 1.878, "share_of_its_oxygens_on_Si": 0.57, "share_of_its_oxygens_on_Hf": 0.29}, "Sm": {"effective_coordination_number": 5.09, "oxygen_bond_angstrom": 2.32, "share_of_its_oxygens_on_Si": 0.5, "share_of_its_oxygens_on_Hf": 0.5}}, "Si_O_Si_bridges": 42, "oxygens_on_one_Si": 12, "O_O_bonds": 0}, "structure_from_the_learned_potentials": {"cell_angstrom": [10.5, 10.5, 29.0], "elements": "O Si Si Si O O O Si O O O Si Si O Si O Si Si Si O Si O O Si O O O Si Si O O O O O Si O O Si O O Si O O O O Si O O Si O O O O Si O Si O O O Si Si O O Si O O O O O O O O O O O O O O O Hf O O O Hf O O O Hf O O Hf O Hf O O O O Hf O O O Hf O O Hf O O Hf Hf Hf O O O Hf O Hf O O O O O Hf Hf Hf Hf O O O Hf Hf O O Hf O O O Hf Hf Hf O Hf O O O Sm O Sm Ga Sm O O Ga O Sm O O O O O O Sm O Sm O", "tags": "00111100000110111001000110100110001110100111110011010100111110001101111012212111111212121221211121122221122121122121221212122111122212221121222111111111111111111111", "positions_angstrom": [[3.377, 3.662, 5.799], [4.443, 4.417, 6.783], [6.939, 6.274, 8.993], [4.195, 1.038, 12.272], [0.42, 5.853, 11.333], [3.46, 6.714, 18.248], [4.053, 10.207, 8.248], [3.452, 9.07, 7.245], [10.32, 10.194, 5.612], [0.429, 7.787, 6.896], [9.6, 4.135, 7.11], [3.926, 2.09, 16.509], [4.685, 10.201, 9.727], [0.727, 4.237, 5.155], [8.997, 3.485, 13.613], [3.011, 2.131, 12.676], [0.604, 7.428, 11.074], [1.226, 7.245, 8.244], [0.24, 4.218, 8.229], [4.29, 7.157, 12.523], [5.361, 7.169, 6.727], [0.87, 9.965, 8.067], [9.397, 2.346, 5.122], [8.273, 7.743, 11.398], [0.538, 1.058, 10.134], [4.699, 8.564, 6.34], [8.021, 1.118, 11.485], [9.644, 3.925, 5.523], [10.428, 0.563, 8.742], [2.097, 7.824, 11.585], [8.908, 10.436, 9.224], [4.219, 6.012, 6.66], [7.773, 5.666, 7.755], [6.551, 6.678, 5.735], [10.464, 4.33, 11.156], [3.897, 3.856, 10.948], [10.116, 3.875, 9.66], [0.819, 9.331, 6.567], [4.087, 10.202, 13.148], [2.749, 7.837, 8.082], [1.814, 3.294, 6.002], [5.98, 5.182, 9.75], [3.461, 4.263, 18.296], [1.042, 0.064, 14.015], [2.822, 4.842, 13.263], [3.635, 7.489, 11.057], [6.019, 4.172, 6.39], [0.948, 5.666, 8.34], [7.721, 0.012, 10.293], [6.232, 0.186, 9.64], [9.992, 1.498, 7.489], [9.826, 8.133, 11.75], [1.41, 1.772, 5.591], [4.395, 4.794, 9.72], [2.364, 9.515, 6.116], [7.235, 5.285, 6.245], [8.024, 6.832, 10.068], [1.28, 3.48, 11.624], [0.533, 7.852, 9.55], [7.098, 1.261, 12.867], [2.832, 3.696, 12.157], [4.112, 3.984, 8.307], [5.928, 7.349, 8.255], [10.37, 1.303, 5.908], [7.656, 2.536, 13.755], [9.19, 3.984, 12.064], [1.483, 3.366, 7.6], [7.475, 9.115, 11.128], [3.887, 0.719, 10.702], [5.618, 1.77, 12.406], [3.602, 6.206, 10.06], [8.346, 4.826, 5.129], [8.642, 6.772, 20.182], [3.436, 5.323, 22.061], [10.434, 0.072, 22.058], [9.82, 9.11, 17.952], [6.934, 7.851, 21.871], [2.16, 7.638, 14.85], [5.267, 3.975, 20.087], [3.446, 8.053, 19.711], [5.206, 6.638, 20.22], [1.711, 4.011, 20.198], [8.687, 1.177, 16.453], [10.435, 3.849, 23.446], [1.553, 9.135, 19.779], [8.684, 2.556, 23.818], [8.858, 3.996, 19.789], [1.685, 1.186, 22.34], [1.358, 9.979, 16.618], [5.184, 7.808, 23.826], [3.436, 3.848, 23.443], [0.082, 1.247, 18.245], [5.187, 1.185, 22.34], [0.556, 3.886, 17.933], [1.651, 6.687, 20.238], [8.749, 1.484, 20.131], [3.434, 2.597, 21.857], [8.678, 0.277, 18.429], [4.986, 1.368, 20.198], [1.689, 4.996, 23.877], [3.435, 0.07, 22.055], [8.685, 6.441, 22.358], [1.684, 2.555, 23.811], [6.256, 6.727, 14.898], [1.746, 5.35, 18.632], [8.685, 10.252, 23.874], [10.436, 5.325, 22.065], [7.002, 8.04, 19.777], [10.434, 9.105, 23.453], [1.805, 0.142, 18.565], [3.43, 1.691, 18.102], [5.185, 2.554, 23.812], [10.428, 2.601, 21.859], [6.681, 8.076, 16.425], [5.186, 4.995, 23.876], [10.258, 7.928, 19.662], [10.426, 7.852, 21.872], [8.682, 7.809, 23.833], [6.901, 1.538, 18.393], [6.934, 2.599, 21.858], [6.705, 4.113, 17.962], [8.684, 1.188, 22.343], [7.162, 3.069, 19.767], [5.187, 6.437, 22.354], [6.936, 3.848, 23.446], [8.561, 9.311, 19.99], [1.82, 1.442, 20.173], [3.54, 9.574, 18.189], [5.226, 0.203, 18.57], [3.435, 9.104, 23.45], [6.937, 5.324, 22.063], [1.686, 10.251, 23.871], [0.008, 2.903, 19.637], [5.184, 10.25, 23.872], [1.682, 7.809, 23.825], [8.687, 4.997, 23.878], [5.162, 5.35, 18.582], [3.461, 2.897, 19.84], [6.935, 9.103, 23.452], [0.41, 6.8, 17.968], [1.685, 6.438, 22.354], [6.936, 0.07, 22.058], [3.433, 7.848, 21.869], [6.474, 6.934, 17.988], [3.05, 9.908, 15.185], [7.617, 7.102, 12.708], [0.204, 8.079, 16.292], [7.958, 6.355, 14.416], [0.306, 1.399, 15.844], [8.758, 4.743, 14.582], [4.77, 3.37, 16.095], [2.975, 6.564, 13.738], [5.093, 0.899, 16.471], [6.843, 2.535, 16.4], [8.591, 7.719, 15.555], [4.478, 8.719, 10.437], [5.114, 8.883, 15.467], [7.041, 10.399, 13.658], [5.265, 9.158, 19.932], [10.271, 2.549, 13.925], [0.74, 1.224, 12.33], [6.921, 9.515, 17.916], [5.836, 8.615, 13.44], [2.64, 1.661, 15.642]]}, "structure_after_r2SCAN": {"cell_angstrom": [10.5, 10.5, 29.0], "elements": "O Si Si Si O O O Si O O O Si Si O Si O Si Si Si O Si O O Si O O O Si Si O O O O O Si O O Si O O Si O O O O Si O O Si O O O O Si O Si O O O Si Si O O Si O O O O O O O O O O O O O O O Hf O O O Hf O O O Hf O O Hf O Hf O O O O Hf O O O Hf O O Hf O O Hf Hf Hf O O O Hf O Hf O O O O O Hf Hf Hf Hf O O O Hf Hf O O Hf O O O Hf Hf Hf O Hf O O O Sm O Sm Ga Sm O O Ga O Sm O O O O O O Sm O Sm O", "tags": "00111100000110111001000110100110001110100111110011010100111110001101111012212111111212121221211121122221122121122121221212122111122212221121222111111111111111111111", "positions_angstrom": [[3.377, 3.662, 5.799], [4.443, 4.417, 6.783], [6.935, 6.273, 8.985], [4.272, 0.968, 12.207], [0.531, 5.821, 11.31], [3.083, 5.592, 18.1], [4.053, 10.207, 8.248], [3.452, 9.07, 7.245], [10.32, 10.194, 5.612], [0.429, 7.787, 6.896], [9.6, 4.135, 7.11], [3.595, 1.359, 16.535], [4.708, 10.108, 9.718], [0.727, 4.237, 5.155], [9.142, 3.392, 13.627], [3.116, 2.011, 12.696], [0.687, 7.402, 11.079], [1.226, 7.245, 8.244], [0.24, 4.218, 8.229], [4.438, 7.166, 12.527], [5.361, 7.169, 6.727], [0.87, 9.965, 8.067], [9.397, 2.346, 5.122], [8.318, 7.653, 11.398], [0.546, 1.104, 10.09], [4.699, 8.564, 6.34], [8.055, 1.095, 11.454], [9.644, 3.925, 5.523], [10.428, 0.563, 8.742], [2.167, 7.866, 11.486], [8.933, 10.385, 9.227], [4.219, 6.012, 6.66], [7.773, 5.666, 7.755], [6.551, 6.678, 5.735], [10.683, 4.274, 11.171], [4.047, 3.722, 10.914], [10.228, 3.846, 9.687], [0.819, 9.331, 6.567], [4.318, 10.127, 13.062], [2.749, 7.837, 8.082], [1.814, 3.294, 6.002], [6.023, 5.158, 9.738], [3.003, 3.136, 18.211], [1.249, -0.563, 13.432], [3.364, 4.604, 13.381], [3.695, 7.434, 11.116], [6.019, 4.172, 6.39], [0.948, 5.666, 8.34], [7.757, -0.047, 10.307], [6.275, 0.055, 9.65], [9.992, 1.498, 7.489], [9.854, 7.986, 11.796], [1.41, 1.772, 5.591], [4.439, 4.749, 9.738], [2.364, 9.515, 6.116], [7.235, 5.285, 6.245], [8.036, 6.861, 10.018], [1.515, 3.518, 11.684], [0.507, 7.832, 9.551], [7.128, 1.4, 12.788], [3.073, 3.593, 12.213], [4.112, 3.984, 8.307], [5.928, 7.349, 8.255], [10.37, 1.303, 5.908], [7.653, 2.698, 13.624], [9.449, 3.796, 12.076], [1.483, 3.366, 7.6], [7.584, 9.099, 11.255], [3.906, 0.641, 10.659], [5.659, 1.795, 12.246], [3.634, 6.132, 10.118], [8.346, 4.826, 5.129], [8.342, 5.632, 20.05], [3.098, 4.152, 21.94], [10.097, -1.099, 21.937], [9.97, 8.273, 17.995], [6.597, 6.68, 21.75], [2.372, 7.031, 14.867], [4.905, 2.801, 19.857], [3.17, 6.918, 19.582], [4.872, 5.463, 20.054], [1.314, 2.896, 20.053], [8.458, 0.205, 16.454], [10.098, 2.678, 23.326], [1.296, 7.96, 19.779], [8.346, 1.385, 23.697], [8.539, 2.893, 19.77], [1.348, 0.015, 22.219], [1.061, 9.325, 16.352], [4.847, 6.637, 23.705], [3.098, 2.677, 23.322], [-0.281, 0.266, 18.29], [4.85, 0.014, 22.22], [0.185, 2.764, 17.705], [1.265, 5.514, 20.103], [8.366, 0.355, 20.043], [3.096, 1.426, 21.736], [8.368, -0.779, 18.335], [4.606, 0.206, 20.073], [1.352, 3.825, 23.756], [3.098, -1.101, 21.934], [8.348, 5.27, 22.237], [1.347, 1.384, 23.69], [5.76, 5.779, 14.642], [1.372, 4.286, 18.485], [8.348, 9.081, 23.753], [10.099, 4.154, 21.944], [6.66, 6.8, 19.652], [10.097, 7.934, 23.332], [1.334, -1.072, 18.455], [3.048, 0.626, 17.983], [4.848, 1.383, 23.692], [10.09, 1.43, 21.738], [6.235, 7.11, 16.339], [4.848, 3.824, 23.755], [9.987, 6.804, 19.568], [10.089, 6.681, 21.751], [8.345, 6.638, 23.712], [6.542, 0.445, 18.284], [6.596, 1.428, 21.737], [6.551, 3.061, 17.901], [8.347, 0.018, 22.222], [6.827, 1.965, 19.664], [4.85, 5.266, 22.233], [6.599, 2.677, 23.325], [8.222, 8.117, 19.719], [1.502, 0.263, 20.064], [3.157, 8.494, 18.095], [4.839, -0.868, 18.44], [3.098, 7.933, 23.329], [6.6, 4.153, 21.942], [1.349, 9.08, 23.75], [-0.358, 1.81, 19.638], [4.847, 9.08, 23.751], [1.345, 6.638, 23.704], [8.35, 3.826, 23.757], [4.83, 4.113, 18.309], [3.06, 1.759, 19.747], [6.598, 7.932, 23.331], [0.101, 5.796, 17.766], [1.348, 5.267, 22.234], [6.599, -1.1, 21.937], [3.096, 6.678, 21.748], [6.064, 5.82, 17.811], [2.788, 9.341, 14.879], [7.553, 6.949, 12.627], [0.05, 7.249, 16.08], [7.565, 5.881, 14.16], [0.095, 1.099, 16.166], [8.965, 4.76, 14.46], [4.544, 2.633, 16.31], [3.857, 6.194, 14.118], [4.689, 0.1, 16.301], [6.614, 1.475, 16.235], [8.04, 7.2, 15.432], [4.556, 8.628, 10.402], [4.964, 8.179, 15.23], [7.051, 10.697, 13.835], [4.974, 8.029, 19.729], [10.214, 2.306, 14.112], [0.798, 1.128, 12.326], [6.601, 8.488, 17.724], [6.038, 8.737, 13.376], [2.34, 1.201, 15.564]]}, "notes_on_the_results": {"known_limit": "Where our DFT code holds a lanthanide's 4f shell in the core, it uses pslibrary's PAW files with an added f projector. That projector was set by agreement with VASP, so a repeat in VASP isn't wholly independent. "}, "run_times": ["melt and quench of 2 cells with the learned potential PET-MAD, 64 runs (164 atoms): 3,313 to 5,301 s each on 4 vCPUs (AMD EPYC, Intel Xeon).", "r²SCAN relaxation in our DFT code, 128 runs (164 atoms): 157 to 1,051 s each on 16 vCPUs (AMD EPYC, Intel Xeon).", "HSE06 single point in our DFT code, 4 runs (164 atoms): 526 to 1,251 s each on 16 vCPUs (AMD EPYC, Intel Xeon)."]}